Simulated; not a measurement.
{"formula": "Ti4WRu5", "space_group": "P4/mmm", "property": "relaxed structure and formation energy", "method": {"name": "r²SCAN", "program": "dft", "known_error": "On alloys and other crystals with few anions or none in our tests, it missed measured formation enthalpies by 0.05 eV per atom and volumes by 1.5% on average. Its competing phases and elements may have used any of our builds. Put on one zero, their energies agreed within 0.13 meV per atom in nine of ten, but about one magnetic run in fifty ended in another state."}, "notes": ["A learned potential took the relaxation's first steps, and DFT finished it. No distortion of lower symmetry was looked for, except any that an order of spins or orbitals brings, so the crystal may be unstable against one.", "The values with spin–orbit coupling rest on a further run, with no atom moved. All the others leave it out.", "The hull is built from a list of measured and predicted phases of these elements, in the same method. Most of those were relaxed by a learned potential and then loosely by DFT, which in a few left the potential's cell as it was.", "In our tests the cohesive energies of 22 transition metals missed by 0.4 eV per atom on average, and a compound carries its elements' errors in proportion.", "The states at the Fermi level are averaged over about 0.1 eV.", "A label such as Ti1 counts that element's sites, in the structure's order.", "The formation energy is relative to ω-Ti (lower in r²SCAN than its usual form), bcc W and hcp Ru.", "Our list of phases has no other structure of this formula, so none was compared."], "values": {"formation_energy_eV_per_atom": -0.614, "energy_above_hull_meV_per_atom": 63, "cohesive_energy_eV_per_atom": 6.43, "band_gap_eV": 0.0, "states_at_fermi_level_per_eV_per_atom": 0.43, "unenhanced_sommerfeld_coefficient_mJ_per_K2_per_mol_of_atoms": 1.01, "density_g_per_cm3": 10.12, "volume_Å3_per_atom": 14.45, "magnetic_order": "none", "formation_energy_with_spin_orbit_eV_per_atom": -0.612, "band_gap_with_spin_orbit_eV": 0.0, "states_at_fermi_level_with_spin_orbit_per_eV_per_atom": 0.43, "dimensions_of_bonding": 3, "is_polar": false, "nearest_neighbours_Å": {"Ti–Ru": 2.63, "W–Ru": 2.73}, "neighbours": {"Ti1": "8 Ru at 2.63 Å, 5 Ti (4 at 3.04 and 1 at 3.07 Å) and 1 W at 3.20 Å", "Ti2": "8 Ru (4 at 2.64 and 4 at 2.65 Å) and 6 Ti (4 at 3.04, 1 at 3.06 and 1 at 3.07 Å)", "W": "8 Ru at 2.73 Å, 4 W at 3.04 Å and 2 Ti at 3.20 Å", "Ru1": "8 Ti at 2.64 Å and 6 Ru (4 at 3.04 and 2 at 3.08 Å)", "Ru2": "4 Ti at 2.63 Å, 4 W at 2.73 Å and 5 Ru at 3.04 Å", "Ru3": "8 Ti (4 at 2.63 and 4 at 2.65 Å) and 6 Ru (5 at 3.04 and 1 at 3.08 Å)"}, "lowest_mixture_of_other_formulas": [{"formula": "TiRu", "space_group": "Pm-3m", "share_of_atoms": 0.8, "formation_energy_eV_per_atom": -0.839, "structure_is_from": "the Materials Project"}, {"formula": "WRu3", "space_group": "P6_3/mmc", "share_of_atoms": 0.133, "formation_energy_eV_per_atom": -0.051, "structure_is_from": "the Materials Project"}, {"formula": "W", "share_of_atoms": 0.067}], "energy_above_that_mixture_meV_per_atom": 63}, "structure": {"cell": {"a": 3.043, "c": 15.599}, "sites": [["Ti", "2g", 0, 0, 0.205], ["Ti", "2g", 0, 0, 0.4019], ["W", "1a", 0, 0, 0], ["Ru", "1d", 0.5, 0.5, 0.5], ["Ru", "2h", 0.5, 0.5, 0.1077], ["Ru", "2h", 0.5, 0.5, 0.3023]], "relaxed_in": "r²SCAN", "before_relaxation": {"source": "a calculated one from the Alexandria database", "space_group": "P4/mmm", "cell": {"a": 3.048, "c": 15.805}, "sites": [["Ti", "2g", 0, 0, 0.2057], ["Ti", "2g", 0, 0, 0.4021], ["W", "1a", 0, 0, 0], ["Ru", "1d", 0.5, 0.5, 0.5], ["Ru", "2h", 0.5, 0.5, 0.1095], ["Ru", "2h", 0.5, 0.5, 0.3032]]}}, "notes_on_the_results": {"notes": ["No lower state came from starting with parallel or opposed spins."]}, "run_times": {"relaxation_and_ground_state": ["The learned potential PET-MAD, first guess at the structure, which DFT may not use (10 atoms): 14 s on 4 vCPUs (AMD EPYC).", "r²SCAN single point, 6 runs (10 atoms): from 8 s (256 k-points, light settings) to 26 s (576 k-points) on 4 vCPUs, summing to 1.9 min.", "r²SCAN single point, 4 runs (20 atoms, 128 k-points, spin-polarised, light settings): 9 to 24 s each on 16 vCPUs, summing to 58 s.", "r²SCAN relaxation (10 atoms, 288 k-points, 5 steps): 8 s on 16 vCPUs (AMD EPYC).", "r²SCAN single point with band energies (10 atoms, 324 k-points, bands at 162 k-points): 9 s on 16 vCPUs (AMD EPYC).", "r²SCAN single point with density of states (10 atoms, 162 k-points, 1,296-point k-mesh for the density of states): 37 s on 4 vCPUs (Intel Xeon).", "r²SCAN+SOC single point with density of states (10 atoms, 162 k-points, 1,296-point k-mesh for the density of states): 23 s on 16 vCPUs (AMD EPYC).", "Together these used 37 vCPU-minutes."]}}